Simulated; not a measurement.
{"formula": "Li3Pu3VS8", "space_group": "R-3m", "property": "Bader charges", "method": {"name": "r²SCAN, with Bader's analysis of the density", "program": "our DFT code", "known_error": "In our tests on over 100 crystals, our DFT code's and VASP's mean charges of an element differed by 0.01 e in the median, and by about 0.3 e at most, in perchlorates, where our DFT code's match a calculation with all the electrons."}, "notes": ["Sites are numbered by element in the order of the structure's list, and are given only where an element's atoms differ by 0.05 e or more.", "A Bader charge is not an oxidation state: in a salt it's usually smaller, and in an alloy it also counts how the atoms share the space.", "Our own script averages the atoms' charges, and gives any maximum of the density on a bond between two like atoms of a non-metal or metalloid to those atoms.", "Electrons between the atoms, as in an electride, count as an atom's unless the density has a maximum there.", "The values leave out spin–orbit coupling.", "The remaining notes are on the crystal's structure and ground state.", "A partly filled 5f shell has several states in r²SCAN, and a calculation can end in one that is up to 0.1 eV per atom above the lowest, with another gap and another ranking of the magnetic orders.", "r²SCAN puts the filled 5f levels of plutonium too high and the empty ones too low, which can close a gap, and then makes its magnetic order unreliable.", "Without a U, r²SCAN can turn an insulating sulfide or selenide with moments into a metal, as r²SCAN did GaV₄S₈ in our tests, though most such metals had no gap in HSE06 either.", "r²SCAN can give a metal moments that are too large, or that the real one lacks, and can choose the wrong order."], "caution": "The crystal's structure or ground state is in some doubt; see the notes after the results.", "values": {"mean_charges_e": {"Li": 0.91, "Pu": 1.86, "V": 1.57, "S": -1.23}, "charges_of_unlike_sites_e": {"S1": -1.3, "S2": -1.21}, "mean_basin_volumes_Å3": {"Li": 3.9, "Pu": 19.6, "V": 10.1, "S": 29.9}}, "structure": {"cell": {"a": 7.807, "c": 18.238}, "sites": [["Li", "9d", 0.5, 0, 0.5], ["Pu", "9e", 0.5, 0, 0], ["V", "3a", 0, 0, 0], ["S", "6c", 0, 0, 0.2475], ["S", "18h", 0.1523, 0.8477, 0.0773]], "relaxed_in": "r²SCAN", "starting_structure": "a calculated one from the Alexandria database"}, "ground_state": {"method": "r²SCAN", "program": "our DFT code", "energy_above_hull_meV_per_atom": 29, "magnetic_order": "ferromagnetic", "kind_of_order_is_decided_in_this_method": false}, "notes_on_the_results": {"notes": ["The remaining notes are on the crystal's structure and ground state.", "The ground state's moments on plutonium are the spins alone, without the orbital moments that spin–orbit coupling brings. The real moments on plutonium, and their order, may be quite different, or they may vanish.", "The magnetic order is undecided, since the lowest states are too close to rank with confidence.", "The V ions lie on a symmetry axis and, by a rough count from the net moment, may have their d level partly filled, and no run started from a Jahn–Teller distortion that alternates from ion to ion. So r²SCAN could have missed a gap that needs such a distortion, or an order of the orbitals or charges.", "Spin–orbit coupling takes the ground state's density of states at the Fermi level from 0.49 to 0.61 per eV per atom."]}, "run_times": {"this_property": ["Our DFT code, r²SCAN single point with Bader charges (15 atoms, 400 k-points, spin-polarised): 79 s on 16 vCPUs (Intel Xeon)."]}}